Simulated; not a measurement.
{"material": "amorphous Ti₆₂Ta₃₈ oxide", "family": "optical oxide films and glasses", "design": {"base": "Ta", "second": "Ti", "second_percent": 62, "third": null, "third_percent": 0, "fourth": null, "fourth_percent": 0}, "nominal_atomic_percent": {"O": 68.65, "Ta": 11.91, "Ti": 19.44}, "method": "One cell of this glass, which learned potentials quenched from the melt and DFT then relaxed. One cell's values scatter about the glass's. Springs kept the hot anions from pairing. So fast a quench leaves more disorder than a real glass has, and the composition may really crystallise or unmix. VASP then calculated the cells in r²SCAN+rVV10 at one k-point, without spin. A cell counts as relaxed if no force is over 0.15 eV/Å. A learned potential proposes how the ions follow a strain or a field, and directions in which it slides are pinned. That can leave one cell's modulus a fifth too high. The moduli are Voigt's averages, an upper bound. Neighbours are counted within 1.32 times the cation's usual distance to its three nearest anions, and their means are over the cations. The mean bond length averages each kind of bond's median. The formation energy is from the elements' crystals and molecules, whose runs had their own cutoff and k-meshes, with no correction. The electrons' responses are plain r²SCAN's. The spectrum is of independent electrons on a finer mesh, with the empty bands raised by HSE06's shift. Tauc's line is fitted where α is 30,000 to 200,000 per cm, and no gap is given where it ends well below the cells' lowest transitions. The index is at 633 nm, from ε∞ in a finite field, with that spectrum's dispersion.", "check_against_measurements": {"summary": "Against measurements on dense films and bulk glasses of oxides and oxynitrides, this method's mean error, and its root-mean-square error in a change, were: density 1% low and 5% (45 cases); Young's modulus 18% low and 21% (29 cases); index 1% high and 3% (34 cases); dielectric constant κ 3% low and 37% (76 cases); Tauc gap 13% low and 23% (31 cases, and 1 with no value). Over amorphous materials of all sorts, they were 1% high and 2% for 50 bond lengths, and 1% high and 13% for 53 coordination numbers. No formation energy or thermal conductivity was compared.", "properties": {"density": {"bar": "met", "least_change_taken_as_resolved": "12%"}, "Young's modulus": {"bar": "missed, with an error in a change of 21% (23% among films), against a bar of 11% and 64% for predicting no change", "least_change_taken_as_resolved": "26%"}, "refractive index": {"bar": "missed, with an error in a change of 4.1% among films, against a bar of 3.5% and 19% for predicting no change", "least_change_taken_as_resolved": "7%"}, "dielectric constant κ": {"bar": "missed, with an error in a change of 37% (45% among films), against a bar of 15% and 90% for predicting no change", "least_change_taken_as_resolved": "57%"}, "Tauc gap": {"bar": "missed, with an error in a change of 23%, against a bar of 9% and 39% for predicting no change", "least_change_taken_as_resolved": "26%"}, "mean bond length": {"bar": "missed, with an error in a change of 2.7% among films, against a bar of 2% and 22% for predicting no change", "least_change_taken_as_resolved": "4%"}, "mean coordination number": {"bar": "missed, with an error in a change of 13% (15% among films), against a bar of 10% and 69% for predicting no change", "least_change_taken_as_resolved": "17%"}}}, "atoms_in_the_cell": {"O": 68, "Ta": 12, "Ti": 19}, "density_g_per_cm3": 5.688, "youngs_modulus_gpa": 98.629, "mean_coordination": 5.613, "mean_bond_length_angstrom": 1.948, "formation_energy_ev_per_atom": -3.176, "static_dielectric_constant": 25.784, "refractive_index": 2.294, "tauc_gap_ev": 4.135, "bulk_modulus_gpa": 69.905, "shear_modulus_gpa": 38.988, "electronic_dielectric_constant": 4.986, "hse06_gap_between_levels_at_gamma_ev": 4.076, "failures": [], "structure_from_the_learned_potential": {"cubic_cell_side_angstrom": 10.738, "positions_angstrom": {"O": [[7.349, 1.393, 3.157], [1.536, 3.643, 8.068], [9.58, 7.041, 1.854], [5.329, 3.321, 4.79], [3.045, 7.666, 10.348], [2.755, 3.945, 4.222], [6.695, 4.03, 6.905], [0.028, 3.852, 0.673], [7.922, 9.996, 2.423], [4.219, 7.136, 1.522], [3.67, 1.605, 5.683], [0.917, 2.326, 5.63], [10.158, 0.388, 7.426], [4.317, 1.268, 8.118], [3.527, 2.239, 2.7], [1.875, 6.154, 2.47], [7.985, 2.775, 0.612], [4.011, 3.784, 7.597], [4.888, 9.609, 7.507], [0.35, 6.899, 4.747], [7.809, 10.341, 8.433], [6.592, 1.312, 6.682], [5.055, 10.597, 3.926], [2.231, 9.502, 8.895], [6.914, 6.484, 1.456], [6.609, 7.732, 3.787], [3.999, 6.627, 7.59], [8.09, 8.556, 0.234], [1.215, 6.78, 8.206], [1.82, 5.542, 6.142], [0.799, 6.438, 0.052], [5.509, 1.263, 1.24], [9.891, 5.014, 6.978], [5.385, 10.111, 10.035], [10.678, 10.012, 2.907], [2.516, 9.7, 6.16], [8.265, 3.38, 4.46], [9.251, 0.622, 4.921], [7.596, 9.678, 5.858], [1.363, 1.038, 1.56], [5.696, 7.531, 9.876], [8.95, 8.047, 3.831], [6.178, 3.657, 2.198], [9.471, 7.738, 6.635], [4.188, 2.547, 10.383], [9.693, 0.339, 0.11], [8.68, 5.769, 10.048], [4.574, 5.84, 3.725], [3.381, 10.368, 1.028], [5.775, 8.968, 1.797], [6.598, 7.162, 6.64], [1.878, 1.218, 7.949], [2.15, 0.342, 3.872], [1.061, 9.004, 0.733], [10.262, 8.714, 9.247], [1.905, 2.085, 10.367], [9.05, 2.518, 6.846], [2.841, 5.108, 9.804], [3.714, 4.609, 1.461], [2.981, 8.8, 3.161], [4.382, 8.168, 5.103], [6.079, 4.626, 10.208], [10.325, 2.341, 9.279], [8.935, 4.81, 2.269], [9.758, 1.977, 2.284], [8.395, 5.861, 4.959], [0.1, 4.656, 3.835], [6.563, 1.85, 9.284]], "Ta": [[4.456, 4.022, 3.068], [8.454, 0.526, 6.614], [8.34, 4.202, 6.106], [0.036, 1.949, 0.357], [6.143, 2.809, 0.041], [9.977, 5.56, 0.601], [7.802, 8.084, 2.144], [5.21, 2.66, 6.496], [0.25, 2.199, 7.471], [7.978, 7.895, 5.522], [2.649, 5.376, 7.976], [8.071, 3.086, 2.538]], "Ti": [[2.368, 2.071, 4.544], [3.431, 9.915, 4.539], [6.119, 0.107, 2.514], [1.644, 9.948, 2.134], [2.759, 6.088, 0.82], [1.629, 5.474, 4.165], [1.235, 8.238, 9.825], [4.797, 7.584, 3.26], [5.948, 0.174, 8.619], [3.035, 10.451, 7.657], [4.966, 7.9, 6.796], [4.593, 8.57, 0.197], [0.168, 6.506, 6.667], [6.85, 6.248, 10.434], [9.305, 0.347, 3.139], [2.989, 2.548, 8.874], [9.716, 6.16, 3.635], [8.968, 9.723, 9.874], [3.269, 1.43, 1.01]]}}, "structure_relaxed_by_dft": {"cubic_cell_side_angstrom": 10.677, "positions_angstrom": {"O": [[7.322, 1.351, 3.105], [1.349, 3.753, 7.991], [9.512, 7.014, 1.77], [5.246, 3.255, 4.749], [3.032, 7.39, 10.094], [2.734, 3.89, 4.177], [6.617, 4.036, 6.904], [0.046, 3.782, 0.652], [7.871, 9.904, 2.319], [3.978, 7.175, 1.503], [3.681, 1.416, 5.66], [0.959, 2.241, 5.59], [10.141, 0.378, 7.314], [4.374, 1.395, 8.1], [3.502, 2.215, 2.651], [1.627, 5.894, 2.325], [8.009, 2.82, 0.637], [3.862, 3.801, 7.417], [4.889, 9.657, 7.46], [0.388, 6.913, 4.621], [7.795, 10.28, 8.356], [6.591, 1.348, 6.681], [5.05, 10.468, 3.891], [2.403, 9.574, 9.051], [6.809, 6.396, 1.408], [6.541, 7.713, 3.758], [4.011, 6.589, 7.556], [7.988, 8.428, 0.14], [1.22, 6.886, 8.067], [1.813, 5.532, 6.074], [0.792, 6.341, 10.566], [5.49, 1.248, 1.232], [9.762, 5.184, 6.966], [5.351, 10.073, 9.988], [10.638, 9.849, 2.915], [2.486, 9.647, 6.262], [8.106, 3.397, 4.481], [9.198, 0.615, 4.839], [7.486, 9.676, 5.765], [1.373, 0.897, 1.527], [5.618, 7.515, 9.781], [8.886, 7.993, 3.75], [6.173, 3.644, 2.19], [9.429, 7.856, 6.491], [4.204, 2.54, 10.375], [9.585, 0.25, 0.245], [8.635, 5.72, 9.955], [4.503, 5.846, 3.662], [3.417, 10.207, 1.096], [5.708, 8.842, 1.75], [6.61, 7.145, 6.687], [1.951, 1.35, 7.967], [2.169, 0.286, 3.859], [1.172, 8.777, 0.79], [10.264, 8.725, 9.19], [1.908, 2.109, 10.375], [9.043, 2.564, 6.796], [2.836, 4.761, 9.659], [3.732, 4.586, 1.416], [2.956, 8.698, 3.297], [4.417, 8.147, 5.154], [6.047, 4.625, 10.082], [10.26, 2.167, 9.257], [8.982, 4.776, 2.286], [9.752, 1.958, 2.333], [8.319, 5.872, 4.905], [10.668, 4.56, 4.078], [6.624, 1.855, 9.314]], "Ta": [[4.443, 4.024, 3.072], [8.429, 0.54, 6.557], [8.28, 4.244, 6.119], [0.032, 1.885, 0.393], [6.154, 2.855, 0.102], [9.939, 5.502, 0.558], [7.721, 7.994, 2.075], [5.16, 2.656, 6.502], [0.288, 2.211, 7.442], [7.856, 7.897, 5.429], [2.567, 5.451, 7.878], [8.064, 3.05, 2.588]], "Ti": [[2.391, 2.006, 4.524], [3.453, 9.89, 4.675], [6.082, 0.061, 2.463], [1.672, 9.782, 2.197], [2.678, 5.937, 0.746], [1.54, 5.358, 4.13], [1.288, 8.214, 9.751], [4.691, 7.625, 3.214], [5.959, 0.242, 8.605], [3.07, 10.512, 7.692], [4.986, 7.906, 6.843], [4.449, 8.529, 0.13], [0.122, 6.626, 6.547], [6.809, 6.253, 10.309], [9.277, 0.282, 3.079], [2.977, 2.765, 8.961], [9.646, 6.154, 3.581], [8.907, 9.653, 9.815], [3.278, 1.365, 1.016]]}}, "run_times": ["melt and quench on the learned potential PET-MAD-S 1.6 (99 atoms): 8,583 s on 4 vCPUs (AMD EPYC).", "r²SCAN+rVV10 relaxation in VASP, 6 runs (99 to 102 atoms): 560 to 1,767 s each on 16 vCPUs (AMD EPYC).", "r²SCAN response to a field in VASP, 4 runs (99 to 102 atoms): 986 to 2,922 s each on 16 vCPUs (AMD EPYC, Intel Xeon).", "r²SCAN+rVV10 force constants in VASP, 4 runs (99 to 102 atoms): 623 to 1,098 s each on 16 vCPUs (AMD EPYC).", "r²SCAN+rVV10 elastic constants in VASP, 6 runs (99 to 102 atoms): 1,019 to 1,779 s each on 16 vCPUs (AMD EPYC, Intel Xeon).", "HSE06 levels in VASP, 4 runs (99 to 102 atoms): 227 to 350 s each on 16 vCPUs (AMD EPYC, Intel Xeon).", "r²SCAN optical spectrum in VASP, 4 runs (99 to 102 atoms): 631 to 939 s each on 16 vCPUs (AMD EPYC).", "melt and quench on the learned potential PET-MAD-S 1.6 (with VASP's single points, to correct its pressure), 5 runs (99 to 102 atoms): 3,516 to 11,050 s each on 4 vCPUs (AMD EPYC, Intel Xeon)."]}